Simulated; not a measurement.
{"formula": "Ti2PdCu", "space_group": "I4/mmm", "property": "electric field gradients and quadrupole couplings", "method": {"name": "r²SCAN", "program": "our DFT code", "known_error": "In our tests on 74 crystals, none a known magnet or with a U, 83 quadrupole couplings lay typically 10% from the measured ones, but small ones can be far off, and in four salts with nearly degenerate d orbitals Fe's Mössbauer splittings were mostly 1.6 to 3 times too large."}, "notes": ["The gradients are for atoms at rest. Vzz is the tensor's principal value of largest size. A coupling is the size of eQVzz/h, for the isotope's tabulated quadrupole moment Q (Stone, IAEA, INDC(NDS)-0833, 2021).", "The gradient at Pd is what is left of large parts that cancel. In our repeats of gradients over 0.3 × 10²¹ V/m² that passed our other checks, our DFT code's and VASP's sizes differed by over a quarter at 3 of 36 sites of Pd and 12 of 55 of Pt.", "The gradients are those of the magnetic state, whose order, uneven filling of the orbitals or slight distortion can give a site a gradient or an asymmetry that the structure's symmetry forbids. Where it makes a site's atoms differ, the largest is given. An NQR line leaves out the hyperfine field of that order, which would split it.", "The remaining notes are on the crystal's structure and ground state.", "r²SCAN can give a metal moments that are too large, or that the real one lacks, and can choose the wrong order."], "caution": "Some of these results are doubtful; see the notes after them.", "values": {"sites": {"Ti": {"Vzz_1e21_V_per_m2": 0.25, "asymmetry": 0.0, "isotope": "49Ti", "quadrupole_coupling_size_MHz": 1.48, "highest_NQR_line_MHz": 0.318}, "Pd": {"Vzz_1e21_V_per_m2": -5.57, "asymmetry": 0.0, "isotope": "105Pd", "quadrupole_coupling_size_MHz": 88.9, "highest_NQR_line_MHz": 26.7}, "Cu": {"Vzz_1e21_V_per_m2": -1.94, "asymmetry": 0.0, "Vzz_axis": "along c", "isotope": "63Cu", "quadrupole_coupling_size_MHz": 10.3, "highest_NQR_line_MHz": 5.17}}}, "structure": {"cell": {"a": 3.887, "c": 7.832}, "sites": [["Ti", "4d", 0, 0.5, 0.25], ["Pd", "2a", 0, 0, 0], ["Cu", "2b", 0, 0, 0.5]], "relaxed_in": "r²SCAN", "starting_structure": "a calculated one from the Alexandria database"}, "ground_state": {"method": "r²SCAN", "program": "our DFT code", "energy_above_hull_meV_per_atom": 80, "magnetic_order": "antiferromagnetic"}, "notes_on_the_results": {"notes": ["By Löwdin's projections, Cu's d orbitals hold 9.66 electrons, and dxy + dx²−y² − (dxz + dyz)/2 − dz² is +0.02, with z along the axis of Vzz. These counts move charge from anions to cations, so they compare only between sites with like neighbours, and to about 0.03 electron. A positive imbalance makes Vzz more positive, but uneven p orbitals, which aren't counted, often outweigh it.", "At Ti and Pd, a coarser mesh of k-points may change the gradient by up to a quarter, or by 0.04 × 10²¹ V/m² where it is small."]}, "run_times": {"this_property": ["Our DFT code, r²SCAN single point with electric field gradients, 2 runs (8 atoms, spin-polarised): 28 s (1,536 k-points) and 36 s (3,150 k-points) on 16 vCPUs (Intel Xeon).", "Our DFT code, r²SCAN single point (8 atoms, 1,728 k-points, spin-polarised): 30 s on 16 vCPUs (Intel Xeon).", "Together these used 25 vCPU-minutes."]}}